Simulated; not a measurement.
{"formula": "ScZrCSe", "space_group": "P6_3mc", "property": "relaxed structure and formation energy", "method": {"name": "r²SCAN", "program": "dft", "known_error": "On compounds other than oxides and halides in our tests, it missed measured formation enthalpies by 0.06 eV per atom and volumes by 1.6% on average. Its competing phases and elements may have used any of our builds. Put on one zero, their energies agreed within 0.13 meV per atom in nine of ten, but about one magnetic run in fifty ended in another state."}, "notes": ["A learned potential took the relaxation's first steps, and DFT finished it. No distortion of lower symmetry was looked for, except any that an order of spins or orbitals brings, so the crystal may be unstable against one.", "The hull is built from a list of measured and predicted phases of these elements, in the same method. Most of those were relaxed by a learned potential and then loosely by DFT, which in a few left the potential's cell as it was.", "In our tests the cohesive energies of 22 transition metals missed by 0.4 eV per atom on average, and a compound carries its elements' errors in proportion.", "The states at the Fermi level are averaged over about 0.1 eV.", "Our list of phases has no other structure of this formula, so none was compared."], "structure": {"cell": {"a": 3.486, "c": 12.466}, "sites": [["Sc", "2b", "1/3", "2/3", 0], ["Zr", "2b", "1/3", "2/3", 0.3053], ["C", "2a", 0, 0, 0.4003], ["Se", "2b", "1/3", "2/3", 0.6519]], "relaxed_in": "r²SCAN", "before_relaxation": {"source": "a calculated one from the Open Quantum Materials Database", "space_group": "P6_3mc", "cell": {"a": 3.488, "c": 12.53}, "sites": [["Sc", "2b", "1/3", "2/3", 0], ["Zr", "2b", "1/3", "2/3", 0.3056], ["C", "2a", 0, 0, 0.4013], ["Se", "2b", "1/3", "2/3", 0.6521]]}}, "values": {"formation_energy_eV_per_atom": -1.378, "energy_above_hull_meV_per_atom": 45, "cohesive_energy_eV_per_atom": 6.34, "band_gap_eV": 0.0, "states_at_fermi_level_per_eV_per_atom": 0.45, "unenhanced_sommerfeld_coefficient_mJ_per_K2_per_mol_of_atoms": 1.06, "density_g_per_cm3": 5.75, "volume_Å3_per_atom": 16.4, "magnetic_order": "none", "dimensions_of_bonding": 3, "is_polar": true, "nearest_neighbours_Å": {"Zr–C": 2.34, "Sc–C": 2.37, "Sc–Se": 2.76}, "neighbours": {"Sc": "3 C at 2.37 Å, 3 Se at 2.76 Å, 3 Zr at 3.15 Å and 6 Sc at 3.49 Å [ScC₃Se₃ octahedron, angles 78 to 95°]", "Zr": "3 C at 2.34 Å, 3 Se at 2.78 Å, 3 Sc at 3.15 Å and 6 Zr at 3.49 Å [ZrC₃Se₃ octahedron, angles 78 to 97°]", "C": "3 Zr at 2.34 Å and 3 Sc at 2.37 Å", "Se": "3 Sc at 2.76 Å and 3 Zr at 2.78 Å"}, "lowest_mixture_of_other_formulas": [{"formula": "Zr10C9", "space_group": "C2/c", "share_of_atoms": 0.432, "formation_energy_eV_per_atom": -0.987, "structure_is_from": "the Materials Project"}, {"formula": "Sc6CSe5", "space_group": "C2/m", "share_of_atoms": 0.273, "formation_energy_eV_per_atom": -1.71, "structure_is_by_analogy": true}, {"formula": "Sc5Se6", "space_group": "C2/m", "share_of_atoms": 0.25, "formation_energy_eV_per_atom": -1.941, "structure_is_from": "Alexandria"}, {"formula": "ZrC", "space_group": "Fm-3m", "share_of_atoms": 0.045, "formation_energy_eV_per_atom": -1.003, "structure_is_from": "the Materials Project"}], "energy_above_that_mixture_meV_per_atom": 45}, "notes_on_the_results": {"notes": ["Through its 3 C and 3 Se, Sc shares a face with 1 Zr, edges with 6 Sc and 3 Zr, and corners with 9 Zr. Through its 3 C and 3 Se, Zr shares a face with 1 Sc, edges with 3 Sc and 6 Zr, and corners with 9 Sc.", "The formation energy is relative to hcp Sc (ferromagnetic in r²SCAN, unlike the real metal; the moments lower that metal by about 40 meV per Sc atom), ω-Zr (lower in r²SCAN than its usual form), graphite and trigonal Se.", "No lower state came from starting with parallel or opposed spins."]}, "run_times": {"relaxation_and_ground_state": ["The learned potential PET-MAD, first guess at the structure, which DFT may not use (8 atoms): 14 s on 4 vCPUs (AMD EPYC).", "r²SCAN single point, 8 runs (8 atoms): from 9 s (300 k-points, light settings) to 21 s (300 k-points, spin-polarised, light settings) on 4 vCPUs (Intel Xeon), summing to 2.0 min.", "r²SCAN single point, 3 runs (16 atoms, spin-polarised, light settings): from 8 s (150 k-points) to 15 s (200 k-points) on 16 vCPUs, summing to 32 s.", "r²SCAN relaxation (8 atoms, 363 k-points, 6 steps): 38 s on 4 vCPUs (Intel Xeon).", "r²SCAN relaxation (8 atoms, 784 k-points, 4 steps): 17 s on 16 vCPUs (Intel Xeon).", "r²SCAN single point with band energies (8 atoms, 484 k-points, bands at 180 k-points): 22 s on 4 vCPUs (Intel Xeon).", "Together these used 26 vCPU-minutes."]}}